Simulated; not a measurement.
{"formula": "Sr7Hf(BO3)6", "space_group": "R-3", "property": "point defect", "of": {"defect": "Sr on Hf's site"}, "method": {"name": "DD-RSH-CAM supercell at one k-point, with the atoms held where r²SCAN left them after a search in PBEsol, and corrected for its size", "program": "VASP 6.6.1, with our DFT code for the band gap and the permittivities, and pydefect 0.10.1 for the correction"}, "notes": ["Charges from +2 to −2 were calculated, in a supercell of 64 atoms whose images lie 9.6 Å apart. There, at one mean-value k-point, away from Γ, VASP relaxed 16 defect structures with PBEsol, and then, with r²SCAN, the best at each charge that the defect held. A relaxation stops, often at its first step in the second functional, once it is predicted to gain under 4 meV more in the first or 8 meV in the second, and that gain is counted. One that runs out of steps may have up to 50 meV left. The size correction (after Kumagai and Oba) uses a static permittivity of 10.5 to 11.1 by axis.", "VASP then ran DD-RSH-CAM on three of the defect's structures and on the perfect cell, with the atoms held. Those are the states that were stable in r²SCAN or might become so, and the hybrid hasn't tested any other charge. The valence-band top is the perfect cell's highest level, moved by r²SCAN's step from its k-point to the true top, and the gap of 8.3 eV is DD-RSH-CAM's by our DFT code. These values leave out spin–orbit coupling, which hardly changes the ground state's gap. DD-RSH-CAM's share of exact exchange falls from 100% at short range to 34% at long range, which is the inverse of the crystal's electronic permittivity, and is half way between at 0.3 Å. Where a band edge is made of d levels whose shell isn't full, DD-RSH-CAM's gap can be far too wide: by 1 to 3 eV in the monoxides from MnO to NiO (Liu et al., 2020, J. Phys.: Condens. Matter 32, 015502). In our tests it is 0.7 eV too wide in TiO₂, whose shell is empty, and in LiCoO₂, whose cobalt has no moment, it is 6.5 eV where HSE06 gives 4.2.", "Only the nearest neighbours are listed, so longer bonds may be left out.", "The remaining notes are on the crystal's structure and ground state.", "The gap in r²SCAN is typically 20 to 30% too narrow, by our tests."], "caution": "Some of these results are doubtful; see the notes after them.", "values": {"host_band_gap_eV": 8.28, "stable_charges": [0, -1, -2], "further_charges_may_be_stable": true, "transition_levels": [{"charges": "0/-1", "above_valence_band_eV": null, "below_conduction_band_eV": null}, {"charges": "-1/-2", "above_valence_band_eV": 2.69, "below_conduction_band_eV": 5.6}]}, "structure": {"cell": {"a": 12.497, "c": 9.413}, "sites": [["Sr", "3a", 0, 0, 0], ["Sr", "18f", 0.0406, 0.4628, 0.316], ["Hf", "3b", 0, 0, 0.5], ["B", "18f", 0.0553, 0.1988, 0.2429], ["O", "18f", 0.0067, 0.7428, 0.7992], ["O", "18f", 0.0399, 0.1561, 0.3844], ["O", "18f", 0.0475, 0.8669, 0.1581]], "relaxed_in": "r²SCAN", "starting_structure": "a calculated one from the Materials Cloud three-dimensional crystals database, as copied in the data set Massive Atomic Diversity"}, "ground_state": {"method": "r²SCAN", "program": "our DFT code", "energy_above_hull_meV_per_atom": 0, "magnetic_order": "none"}, "notes_on_the_results": {"notes": ["As the Fermi level rises through the gap, the defect's charge goes from 0 to −1, then −2. (0/−1) isn't settled: at a charge of 0, a further hole may well be held like the one before it, but this method can't show by how much. (−1/−2) lies 2.69 eV above the valence-band top and 5.60 eV below the conduction-band bottom. It isn't known whether the defect can turn positive.", "Counting from the valence-band top, the study from r²SCAN's energies, in HSE06's gap of 6.1 eV, has (0/−1) not settled; (−1/−2) at 2.10 eV. That puts (−1/−2) 4.03 eV below HSE06's conduction-band bottom. That study's energy at a charge of −1 isn't plain r²SCAN's, whose self-interaction tends to spread a carrier. The trapped hole's energy is taken from its orbital, as calculated in the same structure without that carrier.", "At a charge of −2, it has 6 O at 2.42 Å, where Hf had 6 O at 2.07 Å. At a charge of −1, with one unpaired electron and 90% of the atoms' spin on two O, it has 6 O at 2.39 to 2.52 Å, where Hf had 6 O at 2.07 Å.", "At a charge of −1, DD-RSH-CAM leaves a force of 1.5 eV/Å, net of any in the perfect cell, on an atom, so that state might gain up to some tenths of an eV by relaxing. With self-interaction taken out, the study in r²SCAN traps a hole 2.10 eV from the valence-band top, at a charge of −1. Methods can differ by half an eV or more on such a carrier, even on one structure."], "on_the_method": {"known_error": "This sort of defect wasn't checked systematically, but donors' levels deeper than 0.1 eV were 0.4 eV from measured ones on average, and anion vacancies' 0.2 eV."}}, "run_times": {"this_property": ["Our DFT code, r²SCAN DFPT permittivity and Born charges with their ground state (32 atoms, 3×3×3 k-mesh, further k-points of its own for the field's response): 23 s on 16 vCPUs (AMD EPYC).", "Our DFT code, RPA@r²SCAN dielectric matrix at one q-point with its ground state (32 atoms, 1 k-point, 1,770 empty bands, 150 eV screening cutoff): 39 s on 16 vCPUs (AMD EPYC).", "Our DFT code, DD-RSH-CAM single point (32 atoms, 3×3×3 k-mesh): 99 s on 16 vCPUs (AMD EPYC).", "Our DFT code, DD-RSH-CAM's screened stand-in single point with band energies (32 atoms, 3×3×3 k-mesh, bands at 1 k-point): 2.1 min on 16 vCPUs (AMD EPYC).", "Our DFT code, HSE06 single point with band energies (32 atoms, 3×3×3 k-mesh, bands at 1 k-point): 1.9 min on 16 vCPUs (AMD EPYC).", "Our DFT code, r²SCAN single point with band energies (32 atoms, 54 k-points, bands at 4 k-points): 10 s on 16 vCPUs (AMD EPYC).", "Our DFT code, r²SCAN DFPT Γ-point phonons, permittivity and Born charges with their ground state (32 atoms, 3×3×3 k-mesh, further k-points of its own for the field's response): 76 s on 16 vCPUs (AMD EPYC).", "pydefect, finite-size charge corrections, 22 runs: 2 to 6 s each on 4 vCPUs (AMD EPYC), summing to 62 s.", "Its runs, timed or not, include those on the perfect crystal, and the semilocal search for the defect's structures."]}}